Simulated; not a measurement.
{"formula": "Ca4SeS3", "space_group": "P4/mmm", "property": "Seebeck coefficient against doping and temperature", "of": {"carriers": "electrons"}, "method": {"name": "Boltzmann equation at a constant relaxation time, on r²SCAN's bands with spin–orbit coupling", "program": "The DFT code and BoltzTraP2 26.3.1", "known_error": "In our only tests with gaps over 1 eV in r²SCAN, on three oxides and TiCoSb, whose gaps reach 2.2 eV, it fell short of all 14 measured coefficients, typically by a third. Our checks add no k-points between the lines that a note describes, so a value can occasionally be off by several times what they show, above all where many bands cross near an edge, as in a supercell."}, "notes": ["Each mass is that of one parabolic band with as many electrons and the same conductivity or Seebeck coefficient.", "The values without an axis are for grains of all orientations side by side.", "While one sign of carrier conducts, the coefficient depends on how the relaxation time changes with energy, and not on its length. The second set of values has scattering in proportion to the density of states, which in doped crystals missed measurements by more, nearly always falling short, and sometimes had the wrong sign.", "The highest power factor is sought among the dopings of 10¹⁷ to 10²¹ per cm³ that give the coefficient the carriers' own sign, and leave the Fermi level within 0.5 eV of the gap.", "Doping only moves the Fermi level in the static crystal's bands, which is crude at 10²¹ per cm³. Phonon drag and polarons are left out, and whether the crystal can be so doped or so heated isn't calculated.", "The remaining notes are on the crystal's structure and ground state.", "The gap in r²SCAN is typically 20 to 30% too narrow, by our tests."], "structure": {"cell": {"a": 4.073, "c": 11.509}, "sites": [["Ca", "1a", 0, 0, 0], ["Ca", "1b", 0, 0, 0.5], ["Ca", "2h", 0.5, 0.5, 0.2552], ["Se", "1c", 0.5, 0.5, 0], ["S", "1d", 0.5, 0.5, 0.5], ["S", "2g", 0, 0, 0.2524]], "relaxed_in": "r²SCAN", "starting_structure": "a calculated one from the Open Quantum Materials Database"}, "values": {"net_doping_per_cm3": [1e+18, 1e+19, 1e+20, 1e+21], "seebeck_coefficient_microvolt_per_K": {"300 K": [-501, -305, -129, -33], "600 K": [-591, -393, -204, -64], "900 K": [-644, -446, -253, -93]}, "seebeck_coefficient_with_scattering_by_density_of_states_microvolt_per_K": {"300 K": [-454, -260, -95, -19], "600 K": [-544, -347, -162, -39], "900 K": [-596, -398, -207, -60]}, "seebeck_coefficient_by_axis_microvolt_per_K": {"a": {"300 K": [-499, -304, -128, -33], "600 K": [-590, -393, -203, -64], "900 K": [-644, -446, -252, -93]}, "c": {"300 K": [-504, -308, -130, -34], "600 K": [-592, -395, -204, -65], "900 K": [-645, -447, -253, -93]}}, "conductivity_over_relaxation_time_1e18_per_ohm_m_s": {"300 K": [0.066, 0.66, 6.5, 59], "600 K": [0.065, 0.64, 6.4, 59], "900 K": [0.063, 0.63, 6.2, 58]}, "conductivity_over_relaxation_time_by_axis_1e18_per_ohm_m_s": {"a": {"300 K": [0.067, 0.67, 6.6, 60], "600 K": [0.065, 0.65, 6.4, 59], "900 K": [0.063, 0.63, 6.3, 59]}, "c": {"300 K": [0.064, 0.64, 6.4, 59], "600 K": [0.063, 0.63, 6.3, 59], "900 K": [0.062, 0.62, 6.2, 58]}}, "fermi_level_above_the_conduction_band_bottom_eV": {"300 K": [-0.08, -0.02, 0.07, 0.33], "600 K": [-0.22, -0.1, 0.04, 0.32], "900 K": [-0.39, -0.2, -0.01, 0.31]}, "conductivity_mass_in_electron_masses": {"300 K": [0.43, 0.43, 0.43, 0.47], "600 K": [0.44, 0.44, 0.44, 0.48], "900 K": [0.45, 0.45, 0.45, 0.48]}, "seebeck_mass_in_electron_masses": {"300 K": [1.1, 1.1, 1.1, 1.1], "600 K": [1.1, 1.1, 1.1, 1.1], "900 K": [1.1, 1.1, 1.1, 1.1]}, "highest_power_factor_over_relaxation_time_1e10_W_per_m_K2_s": {"300 K": 11, "600 K": 30, "900 K": 54}, "doping_at_that_power_factor_per_cm3": {"300 K": 1e+20, "600 K": 3e+20, "900 K": 5e+20}, "seebeck_coefficient_at_that_power_factor_microvolt_per_K": {"300 K": -131, "600 K": -135, "900 K": -136}, "gap_of_these_bands_eV": 2.59}, "ground_state": {"method": "r²SCAN", "program": "dft", "energy_above_hull_meV_per_atom": 10, "magnetic_order": "none"}, "notes_on_the_results": {"notes": ["The bands have a gap of 2.59 eV, against a gap of 2.67 eV without spin–orbit coupling.", "Within 0.3 eV of their bottom, the conduction bands have minima at Γ (one valley) and at M (one valley, shared by 2 bands). Valleys with a barrier of under 15 meV between them count as one. Where two bands cross, the interpolation can make the crossing look like a valley.", "The sums count the calculated bands' states within 1.2 eV of the band edges, with BoltzTraP2's limit on the Fermi function's argument (fd._FD_XMAX) set to 60. For the second set, our script finds the mean squared velocity at each energy in bins of 0.005 meV, on up to eight randomly shifted k-meshes.", "BoltzTraP2 interpolated the bands from 604 k-points that symmetry leaves distinct, and misses further points near the edges by about 1 meV. The crystal's lattice planes lie up to 11.5 Å apart, so each k-point near a band edge was put on a line of 16 across the zone, at right angles to those planes. As a check, the sums were repeated with lines of half as many, and with a Fourier series that is smoother from one line to the next, each time with other random shifts. That changes the given tables of Seebeck coefficients and conductivities by 2% or less, with a coefficient's size taken as at least 86 μV/K and at most 500."]}, "run_times": {"this_property": ["r²SCAN+SOC single point with band energies, 3 runs (8 atoms, 50 k-points): from 17 s (bands at 86 k-points) to 21 s (bands at 81 k-points) on 16 vCPUs (Intel Xeon), summing to 58 s.", "r²SCAN+SOC single point with band energies, 2 runs (8 atoms, 50 k-points): 3.2 min (bands at 221 k-points) and 4.0 min (bands at 220 k-points) on 4 vCPUs (Intel Xeon).", "BoltzTraP2, band interpolation and Boltzmann transport, 3 runs (8 atoms, 14 bands): from 29 s (323 irreducible k-points) to 31 s (604 irreducible k-points) on 4 vCPUs (AMD EPYC), summing to 89 s.", "BoltzTraP2, band interpolation and search for valleys (8 atoms, 14 bands, 169 irreducible k-points): 3 s on 4 vCPUs (AMD EPYC).", "Together these used 51 vCPU-minutes."]}}